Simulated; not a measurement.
{"formula": "Y3Ti2Al9", "space_group": "Immm", "property": "electric field gradients and quadrupole couplings", "method": {"name": "r²SCAN", "program": "dft", "known_error": "In our tests on 74 crystals, none a known magnet or with a U, 83 quadrupole couplings lay typically 10% from the measured ones, but small ones can be far off, and in four salts with nearly degenerate d orbitals Fe's Mössbauer splittings were mostly 1.6 to 3 times too large."}, "notes": ["The gradients are for atoms at rest. Vzz is the tensor's principal value of largest size. A coupling is the size of eQVzz/h, for the isotope's tabulated quadrupole moment Q (Stone, IAEA, INDC(NDS)-0833, 2021). A site's number counts its element's sites in the structure's order.", "The gradients are those of the magnetic state, whose order, uneven filling of the orbitals or slight distortion can give a site a gradient or an asymmetry that the structure's symmetry forbids. Where it makes a site's atoms differ, the largest is given. An NQR line leaves out the hyperfine field of that order, which would split it."], "caution": "Some of these results are doubtful; see the notes after them.", "structure": {"cell": {"a": 4.33, "b": 9.617, "c": 13.228}, "sites": [["Y", "2a", 0, 0, 0], ["Y", "4i", 0, 0, 0.2995], ["Ti", "4h", 0, 0.1807, 0.5], ["Al", "2d", 0.5, 0, 0.5], ["Al", "8l", 0, 0.2818, 0.1339], ["Al", "8l", 0, 0.3616, 0.3416]], "relaxed_in": "r²SCAN", "starting_structure": "a calculated one from the Alexandria database"}, "values": {"sites": {"Y1": {"Vzz_1e21_V_per_m2": -1.67, "asymmetry": 0.48}, "Y2": {"Vzz_1e21_V_per_m2": -4.01, "asymmetry": 0.01}, "Ti": {"Vzz_1e21_V_per_m2": 3.45, "asymmetry": 0.8, "isotope": "49Ti", "quadrupole_coupling_size_MHz": 20.6, "highest_NQR_line_MHz": 4.12}, "Al1": {"Vzz_1e21_V_per_m2": -2.72, "asymmetry": 0.85, "Vzz_axis": "along a", "isotope": "27Al", "quadrupole_coupling_size_MHz": 9.63, "highest_NQR_line_MHz": 2.61}, "Al2": {"Vzz_1e21_V_per_m2": -1.55, "asymmetry": 0.59, "Vzz_axis": "along a", "isotope": "27Al", "quadrupole_coupling_size_MHz": 5.49, "highest_NQR_line_MHz": 1.55}, "Al3": {"Vzz_1e21_V_per_m2": 1.54, "asymmetry": 0.82, "Vzz_axis": "at 72° to its shortest bond (to Al)", "isotope": "27Al", "quadrupole_coupling_size_MHz": 5.45, "highest_NQR_line_MHz": 1.49}}}, "ground_state": {"method": "r²SCAN", "program": "dft", "energy_above_hull_meV_per_atom": 88, "magnetic_order": "antiferromagnetic"}, "notes_on_the_results": {"notes": ["By Löwdin's projections, Al1's p orbital along the axis of Vzz holds 0.98 electrons, and the two across it 0.73 each on average; Al2's p orbital along the axis of Vzz holds 0.82 electrons, and the two across it 0.77 each on average; Al3's p orbital along the axis of Vzz holds 0.76 electrons, and the two across it 0.82 each on average. These counts move charge from anions to cations, so they compare only between sites with like neighbours, and to about 0.03 electron. In our tests such counts followed large changes of a gradient, but not always those of about 10%.", "At Y1, Y2 and Ti, a coarser mesh of k-points may change the gradient by up to a quarter, or by 0.04 × 10²¹ V/m² where it is small.", "Where the asymmetry is near 1, Vzz's sign and axis say little.", "The remaining notes are on the crystal's structure and ground state.", "Only some starts reach its moments, and DFT often gives such a metal moments that the real one lacks, so this one's may not be real."]}, "run_times": {"this_property": ["r²SCAN single point with electric field gradients, 2 runs (28 atoms, spin-polarised): 15 s (120 k-points) and 44 s (192 k-points) on 16 vCPUs.", "r²SCAN single point (28 atoms, 162 k-points, spin-polarised): 55 s on 16 vCPUs (Intel Xeon).", "Together these used 30 vCPU-minutes."]}}